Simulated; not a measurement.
{"formula": "Ni2Rh2GeSi", "space_group": "P4mm", "property": "band gap", "method": {"name": "HSE06, without phonons or spin–orbit coupling", "program": "dft", "known_error": "In our tests HSE06 closed several narrow gaps, of up to 0.3 eV, and an optical one of 0.75 eV. A zero can also be false where the real crystal has a lower symmetry."}, "caution": "The crystal's structure or ground state is in some doubt; see the notes after the results.", "structure": {"cell": {"a": 3.495, "c": 6.142}, "sites": [["Ni", "2c", 0.5, 0, 0], ["Rh", "1a", 0, 0, 0.3405], ["Rh", "1b", 0.5, 0.5, 0.6279], ["Ge", "1a", 0, 0, 0.7366], ["Si", "1b", 0.5, 0.5, 0.2475]], "relaxed_in": "r²SCAN", "starting_structure": "a calculated one from the Open Quantum Materials Database"}, "values": {"band_gap_eV": 0.0}, "ground_state": {"method": "r²SCAN", "program": "dft", "energy_above_hull_meV_per_atom": 34, "band_gap_eV": 0.0, "magnetic_order": "none"}, "notes_on_the_results": {"notes": ["The remaining notes are on the crystal's structure and ground state.", "Another structure of this formula, one built by analogy with a form of Mn₂Ni₂GeSi, in space group Pmc2_1, lies 32 meV per atom below the crystal."]}, "run_times": {"this_property": ["HSE06 single point with band energies (6 atoms, 216 k-points, bands at 11 k-points): 20 s on 16 vCPUs (AMD EPYC)."]}}